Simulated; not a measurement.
{"material": "ErSi on CdSe(000-1)", "family": "semiconductors under one contact", "design": {"semiconductor": "CdSe", "face": "(000-1)", "contact": "ErSi"}, "name": "ErSi on CdSe(000-1)", "semiconductor": "CdSe", "semiconductor_face": "(000-1)", "contact": "ErSi", "contact_structure": "CrB type", "contact_space_group": "Cmcm", "spin": "none, so any magnetic order is left out", "terminating_element": null, "segregated_element": null, "method": "Periodic cells of alternating semiconductor and contact, each with two interfaces and its own orientation of the contact, which takes the strain. The learned potential PET-MAD chose each cell's endings and arrangement. Our DFT code then relaxed all but the semiconductor's middle in r²SCAN (PAW, 480 eV). A barrier joins r²SCAN's Fermi level to the bulk's HSE06 band edges through the electrostatic potential in that middle, with spin–orbit coupling in the valence edge. It is the named face's, and the interface energy is the mean of that face's and the opposite one's. The interface energy is against the bulk semiconductor and the strained contact, whose strain energy is the learned potential's, at the chemical potentials given, which are in the middle of any range that is left free, and against the pure element for any added atoms. That with no reservoir has each cell at the potentials that favour it least, of those that the two crystals allow. A relaxation has settled once its forces are under 0.12 eV/Å and the next step promises under 0.03 eV, or once they are under 0.35 eV/Å and two steps have gained under 0.03 eV.", "check_against_measurements": {"summary": "The calculated electron barriers were compared with 84 published values, for cleanly laid metals and a few silicides on 16 semiconductors, and their difference between two semiconductors under one contact was 0.42 eV off (root mean square), or 0.38 eV without two partly finished cases. Diamond, SiC, GaN and ZnO were then set aside, as their barriers had been 0.6 to 1.2 eV off in separate checks of changing the contact, and on the other eleven it was 0.30 eV off, against 0.58 eV for predicting none, with barriers that were 0.16 eV too low on average, and nearly 0.4 eV on ZnS, ZnTe and CdTe. The difference between two contacts on one III–V crystal was worse than predicting none, and so was that between two nitrides or other such compounds on Si or Ge. On Ge, counting a later comparison, six of the seven contacts that were calculated under 0.35 eV measure 0.49 to 0.60. The ordered alloys, InAs, GaSb, AlSb, AlP, BP, BAs, BeTe, CdSe, the polar faces of CdS, compound contacts on any of these but Si and Ge, hole barriers, interface energies and the effect of changing the face are unchecked.", "properties": {"electron barrier": {"bar": "missed, with an error in a change of 0.42 eV, against a bar of 0.40 and 1.50 for predicting no change, once two partly finished cases are counted", "least_change_taken_as_resolved": "0.45 eV"}}, "failed": {"a barrier's change between two contacts on one III–V crystal": "an error in a change of 0.22 eV, against a bar of 0.40 and 0.17 for predicting no change", "a barrier's change between two nitrides or other such compounds on Si or Ge": "an error in a change of 0.36 eV, against a bar of 0.40 and 0.26 for predicting no change"}}, "known_limit": "Where our DFT code holds a lanthanide's 4f shell in the core, it uses pslibrary's PAW files with an added f projector. That projector was set by agreement with VASP, so a repeat in VASP isn't wholly independent.", "notes": ["on this polar face the barrier is rough, as the potential's slope in the semiconductor's middle is followed in a straight line to the face", "the 4f electrons of Er are held in the core, as for a trivalent atom", "every interface is clean and at 0 K; the search lets the outer 3 to 4 Å of each crystal mix, which for a reactive metal can take up most or all of the contact, as that may be only 11 Å thick", "the search is short and can miss the lowest arrangement, and the barriers have no image lowering or band bending", "the k-mesh is shifted to leave out the zone's centre, so states at a band's very edge aren't sampled; a negative barrier means that the Fermi level lies in the band, and its size is rough", "VASP supplied the band edges' small steps from the k-mesh to the true extrema, and the spin–orbit shift", "the learned potential was given Y in place of Er", "the search could add or remove outer atoms, so the element that meets the contact needn't be the one that usually ends this face"], "caution": "Some of these results are doubtful; see the notes after them.", "electron_barrier_eV": 0.06, "hole_barrier_eV": 1.36, "hse06_band_gap_eV": 1.41, "interface_energy_J_per_m2": -1.18, "interface_energy_with_no_reservoir_J_per_m2": 0.18, "values_are": "means over the cells", "cells_without_a_result": 0, "barrier_standard_error_eV": 0.67, "barrier_standard_error_is": "from these cells' scatter", "chemical_potentials_against_the_elements_eV": {"Cd": -0.76, "Se": -0.76, "Er": -0.9, "Si": -0.9}, "cells": [{"contact_face": "(010)", "contact_strains_percent": [3.0, -0.8], "area_angstrom2": 65.4, "formula": "Cd28Er23Se34Si16", "electron_barrier_eV": 0.73, "hole_barrier_eV": 0.68, "interface_energy_J_per_m2": -1.2, "rough_electron_barrier_at_the_opposite_face_eV": -1.14, "k_mesh": [4, 4, 1], "largest_force_eV_per_angstrom": 0.084, "relaxation_settled": true, "thickest_mixed_layer_angstrom": 1.1, "contact_atoms": 39, "contact_atoms_over_3.6_angstrom_from_the_semiconductors": 23, "structure_from_the_learned_potential": {"lattice_angstrom": [[8.692, 0.0, 0.0], [4.346, 7.528, 0.0], [4.547, 2.899, 40.46]], "species": ["Si", "Si", "Si", "Si", "Er", "Er", "Er", "Er", "Se", "Er", "Er", "Er", "Se", "Se", "Se", "Se", "Cd", "Cd", "Cd", "Cd", "Se", "Se", "Se", "Se", "Cd", "Cd", "Cd", "Cd", "Se", "Se", "Se", "Se", "Cd", "Cd", "Cd", "Cd", "Se", "Se", "Se", "Se", "Cd", "Cd", "Cd", "Cd", "Se", "Se", "Se", "Se", "Cd", "Cd", "Cd", "Cd", "Se", "Se", "Se", "Se", "Cd", "Cd", "Cd", "Cd", "Se", "Se", "Se", "Se", "Cd", "Cd", "Cd", "Cd", "Se", "Se", "Se", "Se", "Se", "Er", "Er", "Er", "Er", "Er", "Er", "Er", "Er", "Si", "Si", "Si", "Si", "Si", "Si", "Si", "Si", "Er", "Er", "Er", "Er", "Er", "Er", "Er", "Er", "Si", "Si", "Si", "Si"], "cartesian_positions_angstrom": [[2.538, 0.143, -15.97], [5.808, 2.038, -15.394], [3.607, 5.79, -15.392], [9.055, 3.915, -15.383], [6.363, 4.899, -14.828], [3.051, 2.922, -14.822], [8.575, 1.082, -14.821], [9.531, 6.746, -14.817], [2.531, 0.147, -13.642], [5.647, 1.945, -12.514], [3.793, 5.902, -12.507], [9.063, 3.938, -12.482], [8.339, 1.247, -11.882], [6.379, 4.636, -11.874], [3.057, 3.231, -11.876], [9.795, 6.632, -11.865], [8.786, 7.301, -9.326], [8.647, 0.29, -9.274], [2.364, 3.625, -9.199], [6.426, 3.896, -9.202], [6.391, 1.362, -8.46], [8.784, 4.824, -8.466], [2.305, 1.117, -8.46], [4.3, 5.243, -8.469], [6.519, 1.255, -5.757], [8.692, 5.018, -5.757], [2.173, 1.255, -5.757], [4.346, 5.018, -5.757], [0.0, 0.0, -4.877], [2.173, 3.764, -4.877], [4.346, 0.0, -4.877], [6.519, 3.764, -4.877], [0.0, 0.0, -2.212], [2.173, 3.764, -2.212], [4.346, 0.0, -2.212], [6.519, 3.764, -2.212], [6.519, 1.255, -1.332], [8.692, 5.018, -1.332], [2.173, 1.255, -1.332], [4.346, 5.018, -1.332], [6.519, 1.255, 1.332], [8.692, 5.018, 1.332], [2.173, 1.255, 1.332], [4.346, 5.018, 1.332], [0.0, 0.0, 2.212], [2.173, 3.764, 2.212], [4.346, 0.0, 2.212], [6.519, 3.764, 2.212], [0.0, 0.0, 4.877], [2.173, 3.764, 4.877], [4.346, 0.0, 4.877], [6.519, 3.764, 4.877], [6.519, 1.255, 5.757], [8.692, 5.018, 5.757], [2.173, 1.255, 5.757], [4.346, 5.018, 5.757], [6.581, 1.238, 8.436], [8.702, 5.123, 8.368], [2.124, 1.25, 8.419], [4.362, 4.972, 8.446], [10.785, 3.768, 9.272], [6.614, 3.799, 9.271], [4.346, 0.08, 9.353], [13.023, 7.472, 9.452], [6.853, 4.932, 11.715], [11.838, 6.677, 11.778], [10.303, 2.819, 11.788], [9.043, 6.68, 11.915], [4.314, 4.25, 12.146], [3.823, 1.137, 14.533], [7.102, 3.006, 14.557], [4.908, 6.87, 14.591], [10.327, 4.92, 14.694], [4.369, 3.995, 14.846], [9.802, 2.116, 14.879], [6.513, 0.198, 14.902], [7.628, 5.861, 14.921], [3.822, 1.154, 17.399], [7.082, 3.039, 17.405], [4.904, 6.809, 17.418], [10.34, 4.925, 17.461], [6.537, 0.222, 17.975], [7.617, 5.867, 17.972], [9.803, 2.102, 17.991], [4.368, 3.983, 18.008], [8.168, 1.162, 19.61], [2.738, 3.038, 19.628], [5.997, 4.928, 19.613], [9.251, 6.813, 19.618], [8.706, 3.982, 20.35], [11.97, 5.867, 20.366], [2.194, 0.221, 20.36], [5.454, 2.102, 20.342], [8.184, 1.133, 22.616], [2.736, 3.045, 22.647], [5.978, 4.957, 22.62], [9.254, 6.811, 22.642], [8.805, 4.044, 23.303], [11.969, 5.868, 23.409], [2.194, 0.228, 23.412], [5.359, 2.052, 23.301]]}, "structure_relaxed_in_r2scan": {"lattice_angstrom": [[8.692, 0.0, 0.0], [4.346, 7.528, 0.0], [4.546, 2.901, 40.25]], "species": ["Si", "Si", "Si", "Si", "Er", "Er", "Er", "Er", "Se", "Er", "Er", "Er", "Se", "Se", "Se", "Se", "Cd", "Cd", "Cd", "Cd", "Se", "Se", "Se", "Se", "Cd", "Cd", "Cd", "Cd", "Se", "Se", "Se", "Se", "Cd", "Cd", "Cd", "Cd", "Se", "Se", "Se", "Se", "Cd", "Cd", "Cd", "Cd", "Se", "Se", "Se", "Se", "Cd", "Cd", "Cd", "Cd", "Se", "Se", "Se", "Se", "Cd", "Cd", "Cd", "Cd", "Se", "Se", "Se", "Se", "Cd", "Cd", "Cd", "Cd", "Se", "Se", "Se", "Se", "Se", "Er", "Er", "Er", "Er", "Er", "Er", "Er", "Er", "Si", "Si", "Si", "Si", "Si", "Si", "Si", "Si", "Er", "Er", "Er", "Er", "Er", "Er", "Er", "Er", "Si", "Si", "Si", "Si"], "cartesian_positions_angstrom": [[2.535, 0.141, -15.879], [5.801, 2.03, -15.32], [3.611, 5.787, -15.312], [9.054, 3.908, -15.335], [6.36, 4.924, -14.783], [3.047, 2.885, -14.776], [8.605, 1.063, -14.779], [9.501, 6.753, -14.777], [2.537, 0.136, -13.546], [5.628, 1.93, -12.475], [3.81, 5.88, -12.459], [9.056, 3.925, -12.491], [8.304, 1.252, -11.909], [6.378, 4.595, -11.87], [3.054, 3.236, -11.881], [9.818, 6.598, -11.89], [8.8, 7.303, -9.392], [8.65, 0.316, -9.32], [2.38, 3.605, -9.223], [6.433, 3.931, -9.197], [6.385, 1.381, -8.461], [8.806, 4.829, -8.464], [2.315, 1.098, -8.452], [4.287, 5.263, -8.47], [6.519, 1.255, -5.757], [8.692, 5.018, -5.757], [2.173, 1.255, -5.757], [4.346, 5.018, -5.757], [0.0, 0.0, -4.877], [2.173, 3.764, -4.877], [4.346, 0.0, -4.877], [6.519, 3.764, -4.877], [0.0, 0.0, -2.212], [2.173, 3.764, -2.212], [4.346, 0.0, -2.212], [6.519, 3.764, -2.212], [6.519, 1.255, -1.332], [8.692, 5.018, -1.332], [2.173, 1.255, -1.332], [4.346, 5.018, -1.332], [6.519, 1.255, 1.332], [8.692, 5.018, 1.332], [2.173, 1.255, 1.332], [4.346, 5.018, 1.332], [0.0, 0.0, 2.212], [2.173, 3.764, 2.212], [4.346, 0.0, 2.212], [6.519, 3.764, 2.212], [0.0, 0.0, 4.877], [2.173, 3.764, 4.877], [4.346, 0.0, 4.877], [6.519, 3.764, 4.877], [6.519, 1.255, 5.757], [8.692, 5.018, 5.757], [2.173, 1.255, 5.757], [4.346, 5.018, 5.757], [6.578, 1.247, 8.466], [8.706, 5.1, 8.392], [2.118, 1.236, 8.447], [4.345, 4.942, 8.483], [10.784, 3.742, 9.291], [6.608, 3.798, 9.296], [4.354, 0.064, 9.354], [13.019, 7.453, 9.432], [6.833, 4.948, 11.796], [11.852, 6.742, 11.85], [10.305, 2.768, 11.888], [9.02, 6.719, 11.959], [4.295, 4.258, 12.187], [3.835, 1.139, 14.597], [7.106, 3.006, 14.612], [4.918, 6.859, 14.654], [10.333, 4.919, 14.732], [4.376, 3.998, 14.875], [9.81, 2.109, 14.924], [6.516, 0.197, 14.974], [7.642, 5.856, 14.981], [3.825, 1.161, 17.428], [7.075, 3.045, 17.429], [4.906, 6.807, 17.448], [10.342, 4.926, 17.477], [6.541, 0.222, 17.945], [7.622, 5.867, 17.947], [9.798, 2.102, 17.962], [4.366, 3.982, 17.993], [8.156, 1.164, 19.607], [2.732, 3.04, 19.639], [6.002, 4.93, 19.615], [9.253, 6.813, 19.616], [8.727, 3.994, 20.282], [11.962, 5.864, 20.328], [2.203, 0.233, 20.322], [5.43, 2.092, 20.282], [8.192, 1.115, 22.534], [2.733, 3.045, 22.575], [5.974, 4.976, 22.536], [9.252, 6.81, 22.572], [8.793, 4.033, 23.159], [11.972, 5.867, 23.259], [2.188, 0.224, 23.259], [5.366, 2.056, 23.159]]}}, {"contact_face": "(110)", "contact_strains_percent": [-0.8, -3.2], "area_angstrom2": 81.8, "formula": "Cd34Er33Se42Si24", "electron_barrier_eV": -0.61, "hole_barrier_eV": 2.03, "interface_energy_J_per_m2": -1.17, "rough_electron_barrier_at_the_opposite_face_eV": 0.12, "depth_of_the_deepest_atom_whose_bonding_differs_from_the_bulks_angstrom": 4.2, "k_mesh": [4, 4, 1], "largest_force_eV_per_angstrom": 0.083, "relaxation_settled": true, "thickest_mixed_layer_angstrom": 1.8, "contact_atoms": 57, "contact_atoms_over_3.6_angstrom_from_the_semiconductors": 40, "structure_from_the_learned_potential": {"lattice_angstrom": [[6.519, 3.764, 0.0], [-8.692, 7.528, 0.0], [-0.999, -3.252, 41.677]], "species": ["Si", "Si", "Si", "Si", "Si", "Si", "Si", "Si", "Er", "Er", "Er", "Er", "Er", "Er", "Er", "Er", "Se", "Se", "Se", "Se", "Se", "Se", "Se", "Cd", "Cd", "Cd", "Cd", "Cd", "Se", "Se", "Se", "Se", "Se", "Cd", "Cd", "Cd", "Cd", "Cd", "Se", "Se", "Se", "Se", "Se", "Cd", "Cd", "Cd", "Cd", "Cd", "Se", "Se", "Se", "Se", "Se", "Cd", "Cd", "Cd", "Cd", "Cd", "Se", "Se", "Se", "Se", "Se", "Cd", "Cd", "Cd", "Cd", "Cd", "Se", "Se", "Se", "Se", "Se", "Cd", "Cd", "Cd", "Cd", "Cd", "Se", "Se", "Se", "Se", "Se", "Cd", "Er", "Cd", "Cd", "Cd", "Se", "Se", "Se", "Se", "Se", "Er", "Er", "Er", "Er", "Er", "Er", "Er", "Er", "Si", "Si", "Si", "Si", "Si", "Si", "Si", "Si", "Er", "Er", "Er", "Er", "Er", "Er", "Er", "Er", "Si", "Si", "Si", "Si", "Si", "Si", "Si", "Si", "Er", "Er", "Er", "Er", "Er", "Er", "Er", "Er"], "cartesian_positions_angstrom": [[-3.686, 3.956, -16.689], [-0.45, 5.822, -16.691], [-3.163, 10.538, -16.678], [-6.411, 8.664, -16.674], [-2.778, 6.121, -15.988], [0.501, 7.966, -15.979], [3.22, 3.264, -15.936], [-0.041, 1.38, -15.93], [-7.339, 6.488, -15.015], [1.886, 5.565, -15.014], [-1.366, 3.676, -14.972], [-4.09, 8.395, -14.953], [-1.166, 6.889, -13.651], [-4.251, 5.11, -13.654], [1.652, 2.241, -13.347], [4.917, 4.13, -13.338], [0.293, 4.676, -12.947], [3.442, 6.496, -12.943], [-5.725, 7.303, -12.938], [-2.341, 9.254, -12.942], [3.439, 2.927, -11.435], [-0.12, 1.57, -11.421], [-2.712, 5.981, -11.418], [-2.169, 3.904, -9.648], [-4.226, 7.448, -9.606], [0.009, 0.168, -9.182], [2.316, 3.703, -9.172], [-0.056, 7.501, -8.721], [2.352, 1.147, -8.389], [-4.348, 5.006, -8.41], [-2.238, 8.883, -8.472], [4.335, 5.239, -8.387], [0.043, 4.92, -8.471], [2.173, 1.255, -5.757], [-4.346, 5.018, -5.757], [-2.173, 8.782, -5.757], [4.346, 5.018, -5.757], [0.0, 5.018, -5.757], [-4.346, 7.528, -4.877], [-2.173, 3.764, -4.877], [0.0, 7.528, -4.877], [0.0, 0.0, -4.877], [2.173, 3.764, -4.877], [-4.346, 7.528, -2.212], [-2.173, 3.764, -2.212], [0.0, 7.528, -2.212], [0.0, 0.0, -2.212], [2.173, 3.764, -2.212], [2.173, 1.255, -1.332], [-4.346, 5.018, -1.332], [-2.173, 8.782, -1.332], [4.346, 5.018, -1.332], [0.0, 5.018, -1.332], [2.173, 1.255, 1.332], [-4.346, 5.018, 1.332], [-2.173, 8.782, 1.332], [4.346, 5.018, 1.332], [0.0, 5.018, 1.332], [-4.346, 7.528, 2.212], [-2.173, 3.764, 2.212], [0.0, 7.528, 2.212], [0.0, 0.0, 2.212], [2.173, 3.764, 2.212], [-4.346, 7.528, 4.877], [-2.173, 3.764, 4.877], [0.0, 7.528, 4.877], [0.0, 0.0, 4.877], [2.173, 3.764, 4.877], [2.173, 1.255, 5.757], [-4.346, 5.018, 5.757], [-2.173, 8.782, 5.757], [4.346, 5.018, 5.757], [0.0, 5.018, 5.757], [2.183, 1.311, 8.38], [-4.361, 5.052, 8.42], [-2.184, 8.757, 8.389], [4.38, 4.889, 8.359], [0.016, 5.083, 8.369], [-2.135, 3.681, 9.156], [-0.002, 7.552, 9.316], [-2.12, 11.258, 9.319], [2.145, 3.817, 9.39], [-4.372, 7.587, 9.392], [-4.751, 8.321, 11.894], [-1.784, 3.174, 11.863], [2.539, 3.203, 11.948], [0.135, 7.361, 11.985], [-0.116, 0.288, 11.978], [-3.093, 5.44, 12.359], [-2.716, 8.646, 13.733], [-6.06, 6.72, 13.732], [0.073, 3.923, 13.72], [3.159, 5.702, 13.717], [-4.628, 4.378, 14.508], [-1.409, 6.236, 14.514], [4.598, 3.414, 14.582], [1.332, 1.53, 14.584], [-4.353, 7.62, 15.852], [-1.627, 2.899, 15.853], [-1.095, 9.507, 15.87], [1.626, 4.795, 15.895], [-2.944, 5.184, 16.81], [0.308, 7.083, 16.816], [3.035, 2.359, 16.839], [-0.229, 0.482, 16.844], [-2.026, 7.346, 17.517], [-5.277, 5.47, 17.518], [0.691, 2.64, 17.523], [3.96, 4.528, 17.524], [-3.354, 9.652, 18.682], [2.625, 6.831, 18.673], [-6.61, 7.773, 18.682], [-0.637, 4.948, 18.672], [2.388, 3.475, 19.779], [-0.329, 8.181, 19.777], [-0.871, 1.594, 19.782], [-3.588, 6.299, 19.78], [1.067, 5.763, 20.957], [-1.645, 10.464, 20.968], [-2.19, 3.884, 20.959], [-4.904, 8.583, 20.97], [-1.276, 6.061, 21.557], [4.702, 3.232, 21.563], [-4.537, 4.177, 21.555], [1.443, 1.352, 21.565], [-2.592, 8.342, 22.749], [3.381, 5.521, 22.726], [-5.854, 6.46, 22.744], [0.123, 3.637, 22.735], [3.152, 2.162, 23.837], [0.433, 6.867, 23.836], [-0.114, 0.276, 23.838], [-2.83, 4.983, 23.835]]}, "structure_relaxed_in_r2scan": {"lattice_angstrom": [[6.519, 3.764, 0.0], [-8.692, 7.528, 0.0], [-1.015, -3.231, 41.519]], "species": ["Si", "Si", "Si", "Si", "Si", "Si", "Si", "Si", "Er", "Er", "Er", "Er", "Er", "Er", "Er", "Er", "Se", "Se", "Se", "Se", "Se", "Se", "Se", "Cd", "Cd", "Cd", "Cd", "Cd", "Se", "Se", "Se", "Se", "Se", "Cd", "Cd", "Cd", "Cd", "Cd", "Se", "Se", "Se", "Se", "Se", "Cd", "Cd", "Cd", "Cd", "Cd", "Se", "Se", "Se", "Se", "Se", "Cd", "Cd", "Cd", "Cd", "Cd", "Se", "Se", "Se", "Se", "Se", "Cd", "Cd", "Cd", "Cd", "Cd", "Se", "Se", "Se", "Se", "Se", "Cd", "Cd", "Cd", "Cd", "Cd", "Se", "Se", "Se", "Se", "Se", "Cd", "Er", "Cd", "Cd", "Cd", "Se", "Se", "Se", "Se", "Se", "Er", "Er", "Er", "Er", "Er", "Er", "Er", "Er", "Si", "Si", "Si", "Si", "Si", "Si", "Si", "Si", "Er", "Er", "Er", "Er", "Er", "Er", "Er", "Er", "Si", "Si", "Si", "Si", "Si", "Si", "Si", "Si", "Er", "Er", "Er", "Er", "Er", "Er", "Er", "Er"], "cartesian_positions_angstrom": [[-3.677, 3.928, -16.67], [-0.429, 5.804, -16.671], [-3.145, 10.526, -16.67], [-6.403, 8.644, -16.668], [-2.772, 6.122, -15.983], [0.5, 7.971, -15.962], [3.228, 3.256, -15.882], [-0.032, 1.375, -15.88], [-7.334, 6.484, -15.003], [1.89, 5.561, -15.01], [-1.356, 3.667, -14.975], [-4.088, 8.396, -14.962], [-1.171, 6.878, -13.692], [-4.24, 5.109, -13.708], [1.654, 2.232, -13.335], [4.924, 4.121, -13.325], [0.285, 4.694, -12.951], [3.439, 6.516, -12.948], [-5.707, 7.298, -12.942], [-2.342, 9.239, -12.948], [3.417, 2.964, -11.44], [-0.125, 1.58, -11.422], [-2.706, 5.993, -11.418], [-2.166, 3.899, -9.692], [-4.224, 7.44, -9.631], [0.003, 0.176, -9.196], [2.315, 3.698, -9.17], [-0.057, 7.5, -8.69], [2.359, 1.131, -8.377], [-4.345, 4.997, -8.384], [-2.239, 8.888, -8.458], [4.329, 5.25, -8.369], [0.042, 4.916, -8.456], [2.173, 1.255, -5.757], [-4.346, 5.018, -5.757], [-2.173, 8.782, -5.757], [4.346, 5.018, -5.757], [0.0, 5.018, -5.757], [-4.346, 7.528, -4.877], [-2.173, 3.764, -4.877], [0.0, 7.528, -4.877], [0.0, 0.0, -4.877], [2.173, 3.764, -4.877], [-4.346, 7.528, -2.212], [-2.173, 3.764, -2.212], [0.0, 7.528, -2.212], [0.0, 0.0, -2.212], [2.173, 3.764, -2.212], [2.173, 1.255, -1.332], [-4.346, 5.018, -1.332], [-2.173, 8.782, -1.332], [4.346, 5.018, -1.332], [0.0, 5.018, -1.332], [2.173, 1.255, 1.332], [-4.346, 5.018, 1.332], [-2.173, 8.782, 1.332], [4.346, 5.018, 1.332], [0.0, 5.018, 1.332], [-4.346, 7.528, 2.212], [-2.173, 3.764, 2.212], [0.0, 7.528, 2.212], [0.0, 0.0, 2.212], [2.173, 3.764, 2.212], [-4.346, 7.528, 4.877], [-2.173, 3.764, 4.877], [0.0, 7.528, 4.877], [0.0, 0.0, 4.877], [2.173, 3.764, 4.877], [2.173, 1.255, 5.757], [-4.346, 5.018, 5.757], [-2.173, 8.782, 5.757], [4.346, 5.018, 5.757], [0.0, 5.018, 5.757], [2.168, 1.318, 8.409], [-4.337, 5.041, 8.462], [-2.183, 8.764, 8.417], [4.378, 4.896, 8.39], [0.022, 5.061, 8.404], [-2.122, 3.668, 9.234], [0.002, 7.545, 9.312], [-2.12, 11.26, 9.334], [2.155, 3.812, 9.424], [-4.381, 7.588, 9.387], [-4.708, 8.265, 11.966], [-1.819, 3.234, 11.974], [2.555, 3.166, 12.039], [0.132, 7.36, 12.027], [-0.143, 0.32, 12.021], [-3.112, 5.486, 12.356], [-2.704, 8.656, 13.791], [-6.067, 6.717, 13.79], [0.054, 3.917, 13.789], [3.167, 5.712, 13.78], [-4.614, 4.374, 14.526], [-1.409, 6.226, 14.534], [4.599, 3.415, 14.643], [1.335, 1.529, 14.642], [-4.353, 7.623, 15.881], [-1.627, 2.897, 15.89], [-1.09, 9.503, 15.909], [1.629, 4.79, 15.922], [-2.944, 5.182, 16.798], [0.308, 7.079, 16.803], [3.034, 2.354, 16.854], [-0.228, 0.478, 16.854], [-2.031, 7.358, 17.53], [-5.279, 5.482, 17.529], [0.685, 2.659, 17.539], [3.949, 4.543, 17.539], [-3.352, 9.655, 18.66], [2.622, 6.844, 18.648], [-6.608, 7.775, 18.66], [-0.64, 4.959, 18.645], [2.385, 3.482, 19.759], [-0.333, 8.193, 19.741], [-0.873, 1.601, 19.764], [-3.591, 6.311, 19.751], [1.069, 5.76, 20.886], [-1.644, 10.462, 20.895], [-2.188, 3.879, 20.888], [-4.904, 8.578, 20.896], [-1.288, 6.086, 21.499], [4.69, 3.256, 21.512], [-4.549, 4.202, 21.5], [1.432, 1.374, 21.514], [-2.597, 8.351, 22.65], [3.375, 5.53, 22.626], [-5.857, 6.466, 22.649], [0.119, 3.646, 22.636], [3.15, 2.169, 23.732], [0.421, 6.876, 23.727], [-0.117, 0.282, 23.732], [-2.829, 4.999, 23.723]]}}], "notes_on_the_results": {"notes": ["in cells 1 and 2 the two interfaces together are rich in the semiconductor's anions, as the search could choose among a face's endings and add atoms; a real contact with fewer to draw on could have another barrier", "at electron barriers under 0.16 eV the Fermi level is inside r²SCAN's own conduction band, whose electrons may hold the barrier up", "in 1 of its 2 cells the two crystals have mixed, so the interface isn't abrupt: the barrier there is that of the mixed layer found, and not of the contact's own crystal and face, and the interface energy includes the heat of that reaction, as far as this thin cell and short search let it go", "the search could add or remove atoms at the chemical potentials given, as if from a reservoir, and the interface energy includes what that gained; had the two crystals been their only source, with pure elements left over, the same cells would give 0.18 J/m², or less if those elements reacted in turn", "the calculated gap is 0.2 to 0.4 eV narrower than the measured one"]}, "run_times": ["structure search with the learned potential PET-MAD, 3 runs (99 to 133 atoms): 494 to 822 s each on 16 vCPUs (AMD EPYC).", "r²SCAN relaxation in our DFT code, 2 runs (101 to 133 atoms): 130 to 198 s each on 16 vCPUs (AMD EPYC).", "r²SCAN single point in our DFT code (101 atoms): 911 s on 16 vCPUs (AMD EPYC).", "r²SCAN single point in our DFT code (133 atoms): 181 s on 60 vCPUs (AMD EPYC)."]}